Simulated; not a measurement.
{"formula": "Co3Ga", "space_group": "Immm", "property": "magnetocrystalline anisotropy and orbital moments", "method": {"name": "r²SCAN with spin–orbit coupling, in the projected form, by second variation, summed by tetrahedra", "program": "dft", "known_error": "On 20 ferromagnetic metals in our tests, given their measured structures and orders, it had the measured easy direction for 16 and the anisotropy constant within a factor of two for 10, but another order can reverse its sign. r²SCAN has no unique form for spins that can tilt. On 60 random magnets with small cells, in the DFT code but with smearing, older PAW data and coarser k-meshes, the spin–orbit part in its multicollinear form, which we trust less, differed from the projected form's by a median of 21%, and had the other sign for 6. In the projected form, second variation came within 10% of self-consistent runs for 56 of the 58 of those that had both."}, "notes": ["The anisotropy field is 2K/M, the magnetic hardness is √(K/μ₀M²), and the bound on the energy product is for a coercivity as large as that field.", "The anisotropy is for 0 K, and includes the dipolar energy. We haven't tested the orbital moments against measurements.", "An element's sites are numbered as they come in the structure.", "The remaining notes are on the crystal's structure and ground state.", "r²SCAN puts the magnetic metals Cr, Fe and Co too low in energy beside many of their compounds, so one that has been made can seem unstable, most of all where that element is among its competing phases.", "r²SCAN can give a metal moments that are too large, or that the real one lacks, and can choose the wrong order."], "structure": {"cell": {"a": 2.897, "b": 3.969, "c": 8.017}, "sites": [["Co", "2a", 0, 0, 0], ["Co", "4j", 0.5, 0, 0.2442], ["Ga", "2c", 0.5, 0.5, 0]], "relaxed_in": "r²SCAN", "starting_structure": "a calculated one from the Alexandria database"}, "values": {"anisotropy_constant_MJ_per_m3": 0.78, "anisotropy_energy_meV_per_magnetic_atom": 0.074, "easy_axis": "c", "hard_axis": "b", "direction_is_clear_of_the_k_point_error": true, "anisotropy_field_T": 1.5, "magnetic_hardness_parameter": 0.76, "bound_on_the_energy_product_kJ_per_m3": 337, "spin_magnetisation_T": 1.3, "orbital_moments_μB": {"spins along c": {"Co1": 0.054, "Co2": 0.073}, "spins along a": {"Co1": 0.061, "Co2": 0.066}}}, "ground_state": {"method": "r²SCAN", "program": "dft", "energy_above_hull_meV_per_atom": 9, "magnetic_order": "ferromagnetic"}, "notes_on_the_results": {"notes": ["Spin–orbit coupling is added to the collinear state by second variation. In r²SCAN the spin moments within atomic spheres are Co1 1.65, Co2 1.93, Ga −0.04 μB.", "The easiest direction is c. Spins along a cost 0.074 meV per magnetic atom more, and along b, the hardest, 0.121. The barrier between the first two is K = 0.78 MJ/m³, to within about 0.02 from the k-points and how they are summed.", "In meV per magnetic atom, the energy along a less that along c is made of +0.081 from spin–orbit coupling in second variation with smearing, +0.002 from removing the smearing and −0.008 from the dipolar fields between the atoms (without a sample's shape). Half the change in each element's spin–orbit energy is Co +0.083, Ga −0.003. That splits what two elements cause together equally between them, and would add up to the first part if second order were exact.", "Orbital moments are means over a site's atoms, projected on orthogonalised (Löwdin) atomic orbitals, in second variation, and positive where parallel to the atom's spin.", "The dipolar part is summed over the spin density of the run without spin–orbit coupling. It leaves out each atom's field on itself, taking an atom to be all the points that lie nearest to it.", "In its projected form, r²SCAN sees the spin density only along the direction that is being tested, so a tilt of the spins away from that direction has no exchange field.", "The finest k-mesh has 8,192 points. The directions' energies are summed on it by tetrahedra, which have no smearing but converge more slowly with the k-mesh. The density, the spin and orbital moments and the elements' shares have a Gaussian smearing of 0.1 eV. The PAW data and the cutoff, of 561 eV, are the defaults of the DFT code.", "The remaining notes are on the crystal's structure and ground state.", "The crystal's relaxation began in space group Imm2 with 4 atoms in the primitive cell, and ended within 0.03 Å of the higher symmetry of space group Immm."]}, "run_times": {"this_property": ["r²SCAN single point (4 atoms, 1,024 k-points, spin-polarised): 18 s on 4 vCPUs (Intel Xeon).", "NumPy and SciPy, dipolar sum over the spin density: 2 s on 4 vCPUs (Intel Xeon).", "r²SCAN single point with force-theorem magnetic anisotropy, continued from the converged state (4 atoms, 1,024 k-points, 8,192-point k-mesh for the non-self-consistent bands, spin-polarised): 2.4 min on 4 vCPUs (Intel Xeon).", "Together these used 11 vCPU-minutes."]}}